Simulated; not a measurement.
{"formula": "AlTiW2O8", "space_group": "P-1", "property": "altermagnetism and spin splitting", "method": {"name": "r²SCAN+U (U = 1.4 eV on Ti and 3 eV on W)", "program": "dft", "known_error": "Its classing of a given order agreed with a second analysis for all 137 antiferromagnets in our tests, so it is as sure as the calculated order and structure."}, "notes": ["These values belong to the calculated collinear order, which may well not be the real one, and another order would have others.", "The values leave out spin–orbit coupling.", "The remaining notes are on the crystal's structure and ground state.", "The gap in r²SCAN+U may be too narrow, but a U on Mo or W can also open a gap in a crystal that is really a metal.", "The magnetic orders were compared without spin–orbit coupling, which is strong on W, and can change which is lowest.", "r²SCAN+U can choose the wrong magnetic order, or give one to a crystal that really has none.", "With a U, an order of the d orbitals can distort a crystal far more than it really does."], "caution": "The crystal's structure or ground state is in some doubt; see the notes after the results.", "values": {"is_altermagnet": false, "largest_spin_moment_within_a_sphere_μB": 0.87}, "structure": {"cell": {"a": 5.014, "b": 5.496, "c": 9.139, "alpha": 89.46, "beta": 89.07, "gamma": 89.05}, "sites": [["Al", "2i", 0.2453, 0.3441, 0.2504], ["Ti", "2i", 0.2491, 0.3521, 0.74], ["W", "2i", 0.2539, 0.8346, 0.001], ["W", "2i", 0.2566, 0.8469, 0.4975], ["O", "2i", 0.0774, 0.6299, 0.6449], ["O", "2i", 0.0858, 0.6076, 0.1357], ["O", "2i", 0.0949, 0.1178, 0.1112], ["O", "2i", 0.0982, 0.1288, 0.6212], ["O", "2i", 0.399, 0.1216, 0.3777], ["O", "2i", 0.4153, 0.6022, 0.3598], ["O", "2i", 0.4176, 0.1331, 0.8838], ["O", "2i", 0.4275, 0.643, 0.8646]], "relaxed_in": "r²SCAN+U (U = 1.4 eV on Ti and 3 eV on W)", "starting_structure": "a calculated one from the Materials Project"}, "ground_state": {"method": "r²SCAN+U", "program": "dft", "energy_above_hull_meV_per_atom": 45, "magnetic_order": "antiferromagnetic"}, "notes_on_the_results": {"notes": ["In the calculated order, spins are opposed in all of the W2–W2 pairs at 2.99 Å and in all at 3.05 Å. An element's sites are numbered as they come in the structure. The real crystal's pattern can be another.", "It isn't an altermagnet, since an inversion takes one spin's atoms to the other's, which makes the two spins' bands the same at every k-point. Of the orders that were searched, the best altermagnet lies 28 meV per magnetic atom higher. That compares the best order of each sort on the structure and k-points of the search's rougher runs, and so leaves out what each gains by relaxing.", "The remaining notes are on the crystal's structure and ground state.", "The crystal's relaxation began in space group P2/c with 24 atoms in the primitive cell, and didn't keep that symmetry.", "Against the structure on which the magnetic orders were first compared, the lowest one's relaxation strains the crystal by up to 1.1% and shifts atoms by up to 0.10 Å.", "A U works against bonds between atoms of Mo or W, and favours moments in their place. In this crystal, atoms of Mo or W have moments, and their polyhedra share edges or faces. Not all such neighbours really bond. But if these do, their moments, their couplings and the gap may be false, and a form with shorter bonds may be more stable. An oxide may also seem much more stable than it is: of 36 with such moments, the U lowered the energy above the hull in 28, and by over 100 meV per atom in 11."]}}